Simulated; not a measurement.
{"formula": "HfFeIr4Zn2", "space_group": "P4/mmm", "property": "magnetocrystalline anisotropy and orbital moments", "method": {"name": "r²SCAN with spin–orbit coupling, in the projected form, by second variation, summed by tetrahedra", "program": "dft", "known_error": "On 20 ferromagnetic metals in our tests, given their measured structures and orders, it had the measured easy direction for 16 and the anisotropy constant within a factor of two for 10, but another order can reverse its sign. r²SCAN has no unique form for spins that can tilt. On 60 random magnets with small cells, in the DFT code but with smearing, older PAW data and coarser k-meshes, the spin–orbit part in its multicollinear form, which we trust less, differed from the projected form's by a median of 21%, and had the other sign for 6. In the projected form, second variation came within 10% of self-consistent runs for 56 of the 58 of those that had both."}, "notes": ["With so heavy an element, second variation can be a third off a self-consistent result.", "The anisotropy is for 0 K, and includes the dipolar energy. We haven't tested the orbital moments against measurements.", "The remaining notes are on the crystal's structure and ground state.", "r²SCAN puts the magnetic metals Cr, Fe and Co too low in energy beside many of their compounds, so one that has been made can seem unstable, most of all where that element is among its competing phases.", "r²SCAN can give a metal moments that are too large, or that the real one lacks, and can choose the wrong order."], "structure": {"cell": {"a": 4.323, "c": 6.172}, "sites": [["Hf", "1a", 0, 0, 0], ["Fe", "1d", 0.5, 0.5, 0.5], ["Ir", "4i", 0, 0.5, 0.2637], ["Zn", "1b", 0, 0, 0.5], ["Zn", "1c", 0.5, 0.5, 0]], "relaxed_in": "r²SCAN", "starting_structure": "a calculated one from the Open Quantum Materials Database"}, "values": {"anisotropy_constant_MJ_per_m3": -4.96, "anisotropy_energy_meV_per_magnetic_atom": -3.6, "easy_plane_at_right_angles_to": "c", "direction_is_clear_of_the_k_point_error": true, "field_that_turns_it_out_of_the_plane_T": 29, "spin_magnetisation_T": 0.43, "orbital_moments_μB": {"spins along c": {"Hf": 0.001, "Fe": 0.1, "Ir": 0.031}, "spins along a": {"Hf": -0.009, "Fe": 0.105, "Ir": 0.029}}}, "ground_state": {"method": "r²SCAN", "program": "dft", "energy_above_hull_meV_per_atom": 22, "magnetic_order": "ferromagnetic"}, "notes_on_the_results": {"notes": ["Spin–orbit coupling is added to the collinear state by second variation. In r²SCAN the spin moments within atomic spheres are Hf −0.05, Fe 3.40, Ir 0.27 μB.", "The spins lie in the plane at right angles to c. Along c they cost 3.57 meV per magnetic atom more, so K = −4.96 MJ/m³, to within about 0.15 from the k-points and how they are summed.", "In meV per magnetic atom, the energy along a less that along c is made of −3.52 from spin–orbit coupling in second variation with smearing, −0.03 from removing the smearing and −0.02 from the dipolar fields between the atoms (without a sample's shape). Half the change in each element's spin–orbit energy is Hf +0.16, Fe −0.07, Ir −2.87, Zn −0.01. That splits what two elements cause together equally between them, and would add up to the first part if second order were exact.", "Orbital moments are means over a site's atoms, projected on orthogonalised (Löwdin) atomic orbitals, in second variation, and positive where parallel to the atom's spin.", "As a magnet it has no easy axis, and so no magnetic hardness.", "The dipolar part is summed over the spin density of the run without spin–orbit coupling. It leaves out each atom's field on itself, taking an atom to be all the points that lie nearest to it.", "In its projected form, r²SCAN sees the spin density only along the direction that is being tested, so a tilt of the spins away from that direction has no exchange field.", "The finest k-mesh has 11,664 points. The directions' energies are summed on it by tetrahedra, which have no smearing but converge more slowly with the k-mesh. The density, the spin and orbital moments and the elements' shares have a Gaussian smearing of 0.1 eV. The PAW data and the cutoff, of 627 eV, are the defaults of the DFT code."]}, "run_times": {"this_property": ["r²SCAN single point (8 atoms, 432 k-points, spin-polarised): 29 s on 4 vCPUs (Intel Xeon).", "NumPy and SciPy, dipolar sum over the spin density: 5 s on 4 vCPUs (Intel Xeon).", "r²SCAN single point with force-theorem magnetic anisotropy, continued from the converged state, 2 runs (8 atoms, 432 k-points, spin-polarised): 4.2 min (3,456-point k-mesh for the non-self-consistent bands) and 9.1 min (11,664-point k-mesh for the non-self-consistent bands) on 4 vCPUs (Intel Xeon).", "Together these used 55 vCPU-minutes."]}}